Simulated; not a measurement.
{"formula": "RbLiHgSe2", "space_group": "I-4m2", "property": "orbital make-up of the electronic states", "method": {"name": "r²SCAN+rVV10, with Löwdin's projections of the states", "program": "our DFT code", "known_error": "In our tests on 61 crystals, our DFT code and VASP agreed within 0.05 eV on a centre and 1 point on a share nine times in ten, but another choice of orbitals often changes a share by 10 to 60% of itself, and typically moves a centre by 0.1 eV, or by 0.3 for an early metal's d and 0.7 for a metal's p."}, "notes": ["Our DFT code projects the states on free atoms' orbitals, made orthogonal by Löwdin's method, and our own script averages over energy, so counts and shares are approximate.", "A shell's centre is the mean energy of the middle 80% of its filled states, over all its element's atoms, and its marks are the means around their 10% and 90% points. Its count includes its share of the bonds, so a formally empty shell has one too.", "Energies are from the valence-band top, and states are counted down to −17 eV. A shell may have gaps between its marks, so its centre is a mean and needn't be a level. Weight in a distant band can pull a mark far out, and the centre too.", "The shares of the highest filled and the lowest empty state are means over any states that are degenerate with them. Those within 0.3 eV can differ, since a flatter band nearby can outweigh that state.", "These states are calculated without spin–orbit coupling, which would split Hg 5d, Rb 4p and Se 4p.", "The remaining notes are on the crystal's structure and ground state.", "Without spin–orbit coupling, a narrow gap in r²SCAN+rVV10 of a compound of Sb, Te, Hg or Tl can be too wide as well as too narrow."], "caution": "Some of these results are doubtful; see the notes after them.", "structure": {"cell": {"a": 4.308, "c": 14.197}, "sites": [["Rb", "2a", 0, 0, 0], ["Li", "2c", 0, 0.5, 0.25], ["Hg", "2d", 0, 0.5, 0.75], ["Se", "4e", 0, 0, 0.3622]], "relaxed_in": "r²SCAN+rVV10", "starting_structure": "a calculated one from the Alexandria database"}, "values": {"filled_shells": {"Rb 4p": {"electrons_per_atom": 6.0, "centre_eV": -10.8, "lower_mark_eV": -10.9, "upper_mark_eV": -10.7}, "Hg 5d": {"electrons_per_atom": 10.0, "centre_eV": -6.58, "lower_mark_eV": -6.8, "upper_mark_eV": -5.6}, "Se 4p": {"electrons_per_atom": 5.1, "centre_eV": -1.72, "lower_mark_eV": -4.6, "upper_mark_eV": -0.5}}, "shares_within_0.3_eV_of_the_valence_band_top_percent": {"Se 4p": 92, "Hg 5d": 6, "the rest": 2}, "shares_within_0.3_eV_of_the_conduction_band_bottom_percent": {"Se 4p": 31, "Hg 5d": 1, "the rest": 69}, "shares_of_the_highest_filled_state_percent": {"Se 4p": 92, "Hg 5d": 6, "the rest": 2}, "shares_of_the_lowest_empty_state_percent": {"Se 4p": 24, "the rest": 76}}, "ground_state": {"method": "r²SCAN+rVV10", "program": "our DFT code", "energy_above_hull_meV_per_atom": 0, "magnetic_order": "none"}, "notes_on_the_results": {"notes": ["The highest energy at which Rb 4p holds most of the states is −10.67 eV, and the next band begins 3.75 eV above that.", "The rest of the states lies in shells that aren't named, such as most elements' outer s, or in no orbital, as between the atoms. At the conduction-band bottom it is so large that the named shells are a poor description. Most metals' empty p shells aren't projected on, so their neighbours' counts and shares take in part of that weight."]}, "run_times": {"this_property": ["Our DFT code, r²SCAN+rVV10 single point with density of states (5 atoms, 6×6×6 k-mesh, 14×14×14 k-mesh for the density of states): 10 s on 16 vCPUs (AMD EPYC)."]}}